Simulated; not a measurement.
{"formula": "BaLaON", "space_group": "Pmc2_1", "property": "Bader charges", "method": {"name": "r²SCAN, with Bader's analysis of the density", "program": "our DFT code", "known_error": "In our tests on over 100 crystals, our DFT code's and VASP's mean charges of an element differed by 0.01 e in the median, and by about 0.3 e at most, in perchlorates, where our DFT code's match a calculation with all the electrons."}, "notes": ["A Bader charge is not an oxidation state: in a salt it's usually smaller, and in an alloy it also counts how the atoms share the space.", "Our own script averages the atoms' charges, and gives any maximum of the density on a bond between two like atoms of a non-metal or metalloid to those atoms.", "The remaining notes are on the crystal's structure and ground state.", "The gap in r²SCAN is typically 20 to 30% too narrow, by our tests."], "values": {"mean_charges_e": {"Ba": 1.39, "La": 1.84, "O": -1.45, "N": -1.78}, "mean_basin_volumes_Å3": {"Ba": 28.8, "La": 24.0, "O": 19.2, "N": 22.0}}, "structure": {"cell": {"a": 4.353, "b": 7.553, "c": 5.715}, "sites": [["Ba", "2a", 0, 0.1702, 0], ["La", "2b", 0.5, 0.3409, 0.5087], ["O", "2a", 0, 0.194, 0.4737], ["N", "2b", 0.5, 0.3583, 0.926]], "relaxed_in": "r²SCAN", "starting_structure": "a calculated one from the Open Quantum Materials Database"}, "ground_state": {"method": "r²SCAN", "program": "our DFT code", "energy_above_hull_meV_per_atom": 85, "magnetic_order": "none"}, "run_times": {"this_property": ["Our DFT code, r²SCAN single point with Bader charges (8 atoms, 210 k-points): 18 s on 4 vCPUs (AMD EPYC)."]}}